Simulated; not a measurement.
{"formula": "TiOCl", "space_group": "Pmmn", "property": "relaxed structure and ground state", "method": {"name": "LDA", "program": "dft", "in_general": "The crystal is relaxed with density functional theory in a plane-wave PAW code, using LDA, the local density approximation, with spin. DFT starts from a learned potential's guess (PET-MAD or PET-OMat) where that lies near the starting structure, and from the starting structure too where the guess goes far. A few collinear magnetic orders are tried wherever a moment survives, and the relaxation keeps the starting symmetry unless such an order lowers it. All this is at 0 K, for perfectly ordered crystals, without zero-point energy, spin–orbit coupling, a Hubbard U or long-range dispersion forces.", "caveats": ["Its PAW files were made for PBE, and in tests two programs' LDA formation energies typically differed by 0.01 eV per atom, and by 0.02 in oxides."]}, "values": {"volume_Å3_per_atom": 15.16, "density_g_per_cm3": 3.63, "formation_energy_eV_per_atom": -2.652, "band_gap_eV": 0.0, "magnetic_order": "none"}, "structure": {"origin_choice": 2, "cell": {"a": 3.175, "b": 3.941, "c": 7.272}, "sites": [["Ti", "2a", 0.25, 0.25, 0.0926], ["O", "2b", 0.25, 0.75, 0.083], ["Cl", "2b", 0.25, 0.75, 0.6646]], "relaxed_in": "LDA", "starting_structure": "a measured one from the Crystallography Open Database", "before_relaxation": {"space_group": "Pmmn", "origin_choice": 2, "cell": {"a": 3.361, "b": 3.786, "c": 8.045}, "sites": [["Ti", "2a", 0.25, 0.25, 0.1193], ["O", "2b", 0.25, 0.75, 0.0554], ["Cl", "2b", 0.25, 0.75, 0.668]]}}, "measured": ["Measured at an unlisted temperature: a = 3.361 Å, b = 3.786 Å and c = 8.045 Å (Zhurnal Neorganicheskoi Khimii 35, 1945, 1990; COD 1534961). The relaxed volume is 11.1% smaller. In the measured cell, the relaxed fractional coordinates put every atom within 0.23 Å of its measured place."], "notes_on_the_results": {"notes": ["Relaxed TiOCl: space group Pmmn, 6 atoms in the primitive cell, 15.16 Å³ per atom, 3.63 g/cm³", "Neighbours: Ti has 4 O (2 at 1.97 and 2 at 2.04 Å) and 2 Cl at 2.37 Å [TiO₄Cl₂ octahedron, angles 84 to 102°]. O has 4 Ti (2 at 1.97 and 2 at 2.04 Å). Cl has 2 Ti at 2.37 Å (84° apart). The shortest Ti–Ti distance is 2.87 Å.", "The strongest bonds, judged by their lengths, form layers, and the shortest contact between those is Cl–Cl at 3.48 Å.", "DFT ends in this structure both from the starting structure and from a learned potential's guess.", "Formation energy: −2.652 eV per atom, from ω-Ti (space group P6/mmm; LDA puts this form 24 meV per atom lower than hcp Ti), O₂ molecules and Cl₂ molecules.", "Magnetism: no moments. No lower state came from starting with parallel or opposed spins.", "Band gap (LDA): none, so it is a metal. The density of states at the Fermi level, averaged over about 0.1 eV, is 0.49 per eV per atom."]}, "run_times": {"this_calculation": ["LDA single point, 13 runs: from 4 s (6 atoms, 192 k-points, light settings) to 8 s (12 atoms, 96 k-points, spin-polarised, light settings) on 4 vCPUs, summing to 78 s.", "LDA relaxation, 4 runs (6 atoms): from 6 s (168 k-points, 6 steps) to 31 s (384 k-points, 9 steps) on 4 vCPUs, summing to 81 s.", "LDA relaxation (6 atoms, 960 k-points, 6 steps): 6 s on 16 vCPUs (AMD EPYC).", "LDA single point with band energies (6 atoms, 480 k-points, bands at 388 k-points): 18 s on 4 vCPUs (Intel Xeon).", "Together these used 13 vCPU-minutes."]}}